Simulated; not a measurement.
{"formula": "Sr2CaPd4Bi3", "space_group": "P-4m2", "property": "relaxed structure and formation energy", "method": {"name": "r²SCAN+rVV10", "program": "dft"}, "notes": ["A learned potential took the relaxation's first steps, and DFT finished it. No distortion of lower symmetry was looked for, except any that an order of spins or orbitals brings, so the crystal may be unstable against one.", "The values with spin–orbit coupling rest on a further run, with no atom moved. All the others leave it out. In our tests on four compounds of Pb, formation energies lay 0.12 eV per atom below measured enthalpies on average without the coupling, and 0.03 below with it.", "The hull is built from a list of measured and predicted phases of these elements, in the same method. Most of those were relaxed by a learned potential and then loosely by DFT, which in a few left the potential's cell as it was.", "In our tests the cohesive energies of 22 transition metals missed by 0.4 eV per atom on average, and a compound carries its elements' errors in proportion.", "Without spin–orbit coupling, which lowers free atoms of Tl, Pb, Bi and Po, the cohesive energy is too high.", "The states at the Fermi level are averaged over about 0.1 eV.", "A label such as Pd1 counts that element's sites, in the structure's order.", "Our list of phases has no other structure of this formula, so none was compared."], "values": {"formation_energy_eV_per_atom": -0.71, "energy_above_hull_meV_per_atom": 57, "cohesive_energy_eV_per_atom": 3.86, "band_gap_eV": 0.0, "states_at_fermi_level_per_eV_per_atom": 0.45, "unenhanced_sommerfeld_coefficient_mJ_per_K2_per_mol_of_atoms": 1.06, "density_g_per_cm3": 8.36, "volume_Å3_per_atom": 25.19, "magnetic_order": "none", "formation_energy_with_spin_orbit_eV_per_atom": -0.677, "band_gap_with_spin_orbit_eV": 0.0, "states_at_fermi_level_with_spin_orbit_per_eV_per_atom": 0.47, "dimensions_of_bonding": 3, "is_polar": false, "nearest_neighbours_Å": {"Pd–Bi": 2.67, "Ca–Pd": 2.84, "Sr–Pd": 3.47}, "neighbours": {"Sr": "8 Pd (4 at 3.47 and 4 at 3.67 Å), 7 Bi (4 at 3.51, 2 at 3.92 and 1 at 3.98 Å) and 2 Ca at 3.92 Å", "Ca": "4 Pd at 2.84 Å, 4 Bi at 3.33 Å and 4 Sr at 3.92 Å [distorted cuboctahedron]", "Pd1 and Pd2": "4 Bi at 2.76 Å, 4 Pd at 3.33 Å and 4 Sr at 3.47 Å", "Pd3": "3 Bi (1 at 2.67 and 2 at 2.84 Å), 2 Ca at 2.84 Å and 4 Sr at 3.67 Å", "Bi1": "4 Pd at 2.84 Å, 4 Ca at 3.33 Å and 4 Sr at 3.92 Å [distorted cuboctahedron]", "Bi2": "5 Pd (1 at 2.67 and 4 at 2.76 Å) and 4 Sr at 3.51 Å [1 more Sr at 3.98 Å]"}, "lowest_mixture_of_other_formulas": [{"formula": "SrPd2Bi", "space_group": "Pna2_1", "share_of_atoms": 0.4, "formation_energy_eV_per_atom": -0.677, "structure_is_by_analogy": true}, {"formula": "CaPdBi", "space_group": "Pnma", "share_of_atoms": 0.3, "formation_energy_eV_per_atom": -0.823, "structure_is_from": "the Materials Project"}, {"formula": "SrPdBi", "space_group": "Pnma", "share_of_atoms": 0.3, "formation_energy_eV_per_atom": -0.833, "structure_is_by_analogy": true}], "energy_above_that_mixture_meV_per_atom": 57}, "structure": {"cell": {"a": 4.707, "c": 11.372}, "sites": [["Sr", "2g", 0, 0.5, 0.276], ["Ca", "1a", 0, 0, 0], ["Pd", "1c", 0.5, 0.5, 0.5], ["Pd", "1d", 0, 0, 0.5], ["Pd", "2g", 0, 0.5, 0.8608], ["Bi", "1b", 0.5, 0.5, 0], ["Bi", "2g", 0, 0.5, 0.6261]], "relaxed_in": "r²SCAN+rVV10", "before_relaxation": {"source": "a calculated one from the Alexandria database", "space_group": "P-4m2", "cell": {"a": 4.781, "c": 11.513}, "sites": [["Sr", "2g", 0, 0.5, 0.2772], ["Ca", "1a", 0, 0, 0], ["Pd", "1c", 0.5, 0.5, 0.5], ["Pd", "1d", 0, 0, 0.5], ["Pd", "2g", 0, 0.5, 0.8603], ["Bi", "1b", 0.5, 0.5, 0], ["Bi", "2g", 0, 0.5, 0.6253]]}}, "notes_on_the_results": {"notes": ["The formation energy is relative to fcc Sr (ferromagnetic in r²SCAN+rVV10, unlike the real metal; the moments lower that metal by about 8 meV per Sr atom), fcc Ca, fcc Pd (ferromagnetic in r²SCAN+rVV10, unlike the real metal; the moments lower that metal by about 10 meV per Pd atom) and rhombohedral Bi.", "No lower state came from starting with parallel or opposed spins."], "on_the_method": {"known_error": "On compounds with a large volume per atom in our tests, it missed measured formation enthalpies by 0.06 eV per atom and volumes by 1.7% on average. Its competing phases and elements may have used any of our builds. Put on one zero, their energies agreed within 0.13 meV per atom in nine of ten, but about one magnetic run in fifty ended in another state."}}, "run_times": {"relaxation_and_ground_state": ["The learned potential PET-MAD, first guess at the structure, which DFT may not use (10 atoms): 17 s on 4 vCPUs (AMD EPYC).", "r²SCAN+rVV10 single point, 7 runs (10 atoms): from 13 s (128 k-points, light settings) to 29 s (384 k-points) on 4 vCPUs (AMD EPYC), summing to 2.4 min.", "r²SCAN+rVV10 single point, 3 runs (20 atoms, 64 k-points, spin-polarised, light settings): 18 to 30 s each on 16 vCPUs (AMD EPYC), summing to 73 s.", "r²SCAN+rVV10 relaxation (10 atoms, 144 k-points, 5 steps): 12 s on 16 vCPUs (AMD EPYC).", "r²SCAN+rVV10 single point with band energies (10 atoms, 196 k-points, bands at 101 k-points): 15 s on 16 vCPUs (AMD EPYC).", "r²SCAN+rVV10 single point with density of states (10 atoms, 72 k-points, 576-point k-mesh for the density of states): 14 s on 16 vCPUs (AMD EPYC).", "r²SCAN+rVV10+SOC single point with density of states (10 atoms, 72 k-points, 576-point k-mesh for the density of states): 33 s on 16 vCPUs (AMD EPYC).", "Together these used 50 vCPU-minutes."]}}